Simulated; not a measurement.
{"formula": "Ba4Mg2RhCu", "space_group": "P-6m2", "property": "electric field gradients and quadrupole couplings", "method": {"name": "r²SCAN+rVV10", "program": "dft", "known_error": "In our tests on 74 crystals, 83 quadrupole couplings of various elements lay typically 10% from the measured ones, and within 25% four times in five, though small ones can be far off."}, "notes": ["The gradients are for atoms at rest. Vzz is the tensor's principal value of largest size. A coupling is the size of eQVzz/h, for the isotope's tabulated quadrupole moment Q (Stone, IAEA, INDC(NDS)-0833, 2021). A site's number counts its element's sites in the structure's order."], "values": {"sites": {"Ba1": {"Vzz_1e21_V_per_m2": -1.72, "asymmetry": 0.0, "isotope": "137Ba", "quadrupole_coupling_size_MHz": 9.8, "highest_NQR_line_MHz": 4.9}, "Ba2": {"Vzz_1e21_V_per_m2": -2.0, "asymmetry": 0.0, "isotope": "137Ba", "quadrupole_coupling_size_MHz": 11.4, "highest_NQR_line_MHz": 5.7}, "Mg1": {"Vzz_1e21_V_per_m2": 2.16, "asymmetry": 0.0, "isotope": "25Mg", "quadrupole_coupling_size_MHz": 10.4, "highest_NQR_line_MHz": 3.12}, "Mg2": {"Vzz_1e21_V_per_m2": 1.28, "asymmetry": 0.0, "isotope": "25Mg", "quadrupole_coupling_size_MHz": 6.17, "highest_NQR_line_MHz": 1.85}, "Rh": {"Vzz_1e21_V_per_m2": 3.48, "asymmetry": 0.0}, "Cu": {"Vzz_1e21_V_per_m2": 1.94, "asymmetry": 0.0, "Vzz_axis": "along c", "isotope": "63Cu", "quadrupole_coupling_size_MHz": 10.3, "highest_NQR_line_MHz": 5.16}}}, "structure": {"cell": {"a": 4.636, "c": 17.195}, "sites": [["Ba", "2g", 0, 0, 0.3666], ["Ba", "2h", "1/3", "2/3", 0.1248], ["Mg", "1a", 0, 0, 0], ["Mg", "1d", "1/3", "2/3", 0.5], ["Rh", "1e", "2/3", "1/3", 0], ["Cu", "1f", "2/3", "1/3", 0.5]], "relaxed_in": "r²SCAN+rVV10", "starting_structure": "a calculated one from the Open Quantum Materials Database"}, "ground_state": {"method": "r²SCAN+rVV10", "program": "dft", "energy_above_hull_meV_per_atom": 111, "magnetic_order": "none"}, "notes_on_the_results": {"notes": ["By Löwdin's projections, Cu's d orbitals hold 9.82 electrons, and dxy + dx²−y² − (dxz + dyz)/2 − dz² is 0.00, with z along the axis of Vzz. These counts move charge from anions to cations, so they compare only between sites with like neighbours, and to about 0.03 electron. A positive imbalance makes Vzz more positive, but uneven p orbitals, which aren't counted, often outweigh it.", "At Ba1, Ba2, Mg1, Mg2 and Rh, a coarser mesh of k-points may change the gradient by up to a quarter, or by 0.04 × 10²¹ V/m² where it is small."]}, "run_times": {"this_property": ["r²SCAN+rVV10 single point with electric field gradients, 2 runs (8 atoms): 27 s (1,500 k-points) and 29 s (784 k-points) on 16 vCPUs (Intel Xeon).", "r²SCAN+rVV10 single point (8 atoms, 363 k-points): 26 s on 4 vCPUs (AMD EPYC).", "Together these used 17 vCPU-minutes."]}}